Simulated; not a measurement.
{"formula": "LiBaLaBr6", "space_group": "P-31c", "property": "spin–orbit splittings at the band edges", "method": {"name": "r²SCAN with spin–orbit coupling", "program": "dft", "known_error": "In our tests on 11 semiconductors with no atom heavier than tellurium, r²SCAN's split-off energies were typically 5% under the measured ones (in Carrier and Wei, arXiv:cond-mat/0403409), while its gaps are usually too narrow, and its spin splittings have had only one test against measurement (Sakano et al., arXiv:1205.3005)."}, "notes": ["The bands, and so the gap, were made self-consistent with spin–orbit coupling, with no atom moved.", "The crystal has an inversion, which with time reversal keeps every level twofold, so no band's spins are split.", "The remaining notes are on the crystal's structure and ground state.", "The gap of a halide in r²SCAN+rVV10 is typically 25 to 35% too narrow, by our tests."], "structure": {"cell": {"a": 7.294, "c": 13.772}, "sites": [["Li", "2c", "1/3", "2/3", 0.25], ["Ba", "2b", 0, 0, 0], ["La", "2d", "2/3", "1/3", 0.25], ["Br", "12i", 0.0193, 0.3723, 0.1316]], "relaxed_in": "r²SCAN+rVV10", "starting_structure": "a calculated one from the Alexandria database"}, "values": {"r²SCAN_gap_without_the_coupling_eV": 4.47, "r²SCAN_gap_with_the_coupling_eV": 4.3, "valence_top_at": "Γ", "conduction_bottom_at": "M", "valence_spin_splitting_meV": 0, "valence_spin_splitting_coefficient_α_eV_Å": 0, "conduction_spin_splitting_meV": 0, "conduction_spin_splitting_coefficient_α_eV_Å": 0}, "ground_state": {"method": "r²SCAN+rVV10", "program": "dft", "energy_above_hull_meV_per_atom": 90, "magnetic_order": "none"}, "notes_on_the_results": {"notes": ["Without the coupling, neither edge is a threefold level that lies clear of the other bands, so no split-off energy is given."]}, "run_times": {"this_property": ["r²SCAN single point, 2 runs (18 atoms): 14 s (32 k-points) and 18 s (75 k-points) on 4 vCPUs (Intel Xeon).", "r²SCAN single point with band energies, 2 runs (18 atoms, 32 k-points): 12 s (bands at 30 k-points) and 14 s (bands at 22 k-points) on 16 vCPUs (Intel Xeon).", "r²SCAN+SOC single point with band energies (18 atoms, 32 k-points, with a search for the band edges over many further k-points): 22 s on 16 vCPUs (Intel Xeon).", "Together these used 15 vCPU-minutes."]}}